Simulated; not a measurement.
{"material": "amorphous Sb₂₃As₁₉Se₅₈", "family": "selector and phase-change alloys", "design": {"base": "Se", "second": "As", "second_percent": 19, "third": "Sb", "third_percent": 23, "fourth": null, "fourth_percent": 0}, "nominal_atomic_percent": {"As": 19.0, "Sb": 23.0, "Se": 58.0}, "method": "One cell of this glass, which learned potentials quenched from the melt and DFT then relaxed. One cell's values scatter about the glass's. The melts were cooled under a load, which was chosen to bring six trial glasses near their measured densities. So fast a quench leaves more disorder than a real glass has, and the composition may really crystallise or unmix. VASP then calculated the cells in r²SCAN+rVV10 at one k-point, without spin. A cell counts as relaxed if no force is over 0.15 eV/Å. A learned potential proposes how the ions follow a strain or a field, and directions in which it slides are pinned. That can leave one cell's modulus a fifth too high. The moduli are Voigt's averages, an upper bound. Neighbours are counted within 0.4 Å of the sum of their covalent radii but not across four-membered rings, and their means are over the atoms. The mean bond length averages each kind of bond's median. The formation energy is from the elements' crystals and molecules, whose runs had their own cutoff and k-meshes, with no correction. The electrons' responses are plain r²SCAN's. The spectrum is of independent electrons on a finer mesh, with the empty bands raised by HSE06's shift. Tauc's line is fitted where α is 100,000 to 400,000 per cm. The index is at 1550 nm, from that spectrum alone. The index leaves out the defects' absorption, below the Tauc gap or under 0.25 eV in r²SCAN. A nearly gapless cell's index can be a fifth from the others'.", "check_against_measurements": {"summary": "Against measurements on chalcogenide films and glasses, this method's mean error, and its root-mean-square error in a change, were: density 3% low and 4% (32 cases, and 1 with no value); Young's modulus 14% low and 20% (32 cases); index 7% high and 11% (18 cases); dielectric constant κ 4% high and 24% (8 cases, and 2 with no value); Tauc gap 22% low and 29% (27 cases). Over amorphous materials of all sorts, they were 1% high and 2% for 50 bond lengths, and 1% high and 13% for 53 coordination numbers. Between like materials the Tauc gap did no better than predicting no change. There were too few cases to judge dielectric constant κ. No formation energy or thermal conductivity was compared.", "properties": {"density": {"bar": "met", "least_change_taken_as_resolved": "10%"}, "Young's modulus": {"bar": "missed, with an error in a change of 20%, against a bar of 13% and 44% for predicting no change", "least_change_taken_as_resolved": "22%"}, "refractive index": {"bar": "missed, with an error in a change of 11%, against a bar of 3.5% and 22% for predicting no change", "least_change_taken_as_resolved": "13%"}, "mean bond length": {"bar": "missed, with an error in a change of 2.7% among films, against a bar of 2% and 22% for predicting no change", "least_change_taken_as_resolved": "4%"}, "mean coordination number": {"bar": "missed, with an error in a change of 13% (15% among films), against a bar of 10% and 69% for predicting no change", "least_change_taken_as_resolved": "17%"}}, "failed": {"Tauc gap, between like materials": "an error in a change of 29%, against a bar of 9% and 24% for predicting no change"}}, "atoms_in_the_cell": {"As": 19, "Sb": 23, "Se": 58}, "density_g_per_cm3": 4.891, "youngs_modulus_gpa": 18.059, "mean_coordination": 2.52, "mean_bond_length_angstrom": 2.555, "formation_energy_ev_per_atom": -0.124, "bulk_modulus_gpa": 16.306, "shear_modulus_gpa": 6.865, "failures": [], "structure_from_the_learned_potential": {"cubic_cell_side_angstrom": 14.431, "positions_angstrom": {"As": [[2.972, 0.804, 10.746], [1.545, 10.681, 1.37], [10.63, 0.098, 11.409], [3.323, 0.392, 7.374], [12.157, 3.406, 6.476], [11.583, 10.777, 8.66], [14.298, 1.953, 3.373], [1.52, 6.927, 2.709], [9.974, 1.171, 4.209], [9.982, 3.187, 13.164], [7.67, 2.266, 3.866], [0.36, 12.023, 9.181], [2.063, 4.27, 5.398], [7.073, 1.861, 1.513], [13.615, 11.165, 5.697], [1.584, 9.308, 3.438], [10.792, 1.891, 1.956], [13.935, 1.808, 5.817], [8.21, 6.435, 12.414]], "Sb": [[13.119, 6.05, 0.891], [0.875, 0.188, 13.559], [7.218, 2.552, 9.962], [5.87, 12.042, 7.009], [3.604, 3.006, 14.355], [1.557, 9.061, 10.304], [12.511, 3.465, 10.421], [11.828, 12.643, 3.12], [8.908, 6.43, 7.075], [4.951, 13.747, 14.027], [7.396, 5.843, 2.032], [8.462, 0.513, 7.15], [12.522, 7.333, 7.0], [5.107, 4.636, 7.532], [4.915, 7.311, 11.115], [12.598, 8.114, 12.189], [8.55, 9.173, 9.724], [1.917, 6.634, 13.394], [6.436, 10.38, 12.907], [9.58, 12.197, 14.268], [3.381, 13.158, 3.781], [5.007, 9.326, 3.127], [8.953, 8.89, 3.476]], "Se": [[4.321, 3.363, 5.42], [12.367, 0.084, 5.489], [3.934, 10.975, 1.322], [7.218, 5.987, 10.215], [2.425, 6.631, 4.923], [1.812, 13.973, 5.68], [8.963, 0.999, 12.977], [0.081, 6.916, 10.842], [3.111, 9.194, 12.355], [6.127, 9.998, 10.286], [6.81, 12.948, 12.384], [14.22, 10.796, 11.224], [7.515, 14.401, 9.481], [13.853, 8.471, 0.017], [1.456, 0.887, 8.823], [12.549, 1.431, 12.064], [10.819, 6.829, 8.906], [13.755, 5.014, 7.246], [1.507, 2.253, 12.045], [3.481, 5.158, 11.908], [1.025, 12.592, 2.758], [11.342, 10.498, 6.226], [4.694, 2.836, 9.329], [10.778, 6.632, 5.216], [3.984, 7.764, 8.541], [12.616, 12.931, 8.706], [5.166, 3.23, 2.049], [4.114, 10.966, 5.237], [7.053, 7.253, 4.378], [9.52, 7.298, 1.529], [6.279, 14.265, 5.757], [6.397, 14.033, 1.796], [9.418, 11.62, 9.201], [11.957, 1.924, 8.419], [8.968, 4.22, 3.365], [9.396, 13.337, 3.753], [13.716, 9.284, 4.124], [5.321, 1.64, 12.93], [9.969, 3.89, 10.843], [7.14, 10.465, 2.302], [3.915, 12.754, 8.539], [2.384, 13.19, 11.957], [0.477, 4.52, 14.264], [7.866, 4.334, 13.629], [11.003, 10.713, 1.46], [12.448, 3.419, 2.839], [2.545, 0.842, 1.028], [6.327, 7.361, 13.566], [11.511, 12.614, 12.553], [8.968, 9.936, 13.082], [11.614, 5.894, 13.182], [12.069, 0.001, 1.229], [3.434, 6.835, 1.274], [2.819, 5.767, 8.155], [0.454, 10.183, 7.545], [7.928, 8.828, 7.213], [1.585, 3.641, 3.139], [8.013, 3.052, 7.476]]}}, "structure_relaxed_by_dft": {"cubic_cell_side_angstrom": 14.406, "positions_angstrom": {"As": [[2.894, 0.772, 10.723], [1.481, 10.746, 1.336], [10.654, 0.015, 11.463], [3.338, 0.283, 7.329], [12.131, 3.424, 6.347], [11.684, 10.772, 8.736], [14.156, 2.13, 3.216], [1.512, 7.013, 2.669], [9.77, 1.218, 4.187], [10.026, 3.131, 13.158], [7.472, 2.192, 3.851], [0.519, 11.987, 9.141], [2.12, 4.311, 5.358], [6.987, 1.922, 1.431], [13.564, 11.138, 5.623], [1.539, 9.4, 3.436], [10.627, 2.006, 1.957], [13.955, 1.861, 5.681], [8.252, 6.295, 12.424]], "Sb": [[13.081, 6.114, 0.94], [0.79, 0.277, 13.55], [7.082, 2.385, 10.003], [5.867, 11.909, 7.063], [3.591, 3.036, 14.195], [1.499, 8.744, 10.093], [12.396, 3.484, 10.254], [11.876, 12.847, 3.3], [8.934, 6.441, 7.004], [4.847, 13.725, 13.991], [7.281, 5.951, 2.37], [8.381, 0.386, 7.18], [12.559, 7.278, 7.082], [5.19, 4.525, 7.427], [4.972, 7.282, 11.12], [12.498, 8.061, 12.17], [8.723, 9.162, 9.836], [1.856, 6.635, 13.34], [6.462, 10.362, 13.002], [9.625, 12.12, 14.34], [3.396, 13.041, 3.772], [5.084, 9.27, 3.118], [9.085, 9.158, 3.286]], "Se": [[4.348, 3.337, 5.286], [12.453, 0.027, 5.518], [3.868, 11.036, 1.32], [7.124, 5.874, 10.297], [2.485, 6.685, 4.836], [1.799, 13.815, 5.679], [8.972, 0.94, 12.996], [14.338, 6.745, 10.796], [3.193, 9.087, 12.115], [6.237, 9.868, 10.37], [6.85, 12.886, 12.478], [14.357, 10.556, 11.09], [7.396, 14.217, 9.487], [13.887, 8.484, 14.333], [1.451, 0.86, 8.754], [12.539, 1.478, 11.949], [10.816, 6.592, 8.903], [13.796, 4.97, 7.129], [1.428, 2.276, 11.956], [3.525, 5.22, 11.782], [0.983, 12.675, 2.71], [11.313, 10.539, 6.317], [4.608, 2.774, 9.24], [10.824, 6.74, 5.207], [4.341, 7.704, 8.526], [12.748, 12.93, 8.82], [5.12, 3.355, 1.913], [4.176, 10.81, 5.252], [7.047, 7.548, 4.501], [9.403, 7.259, 1.555], [6.227, 14.087, 5.716], [6.231, 14.099, 1.813], [9.533, 11.619, 9.376], [11.879, 1.918, 8.282], [8.721, 4.274, 3.751], [9.351, 13.334, 3.662], [13.642, 9.223, 4.096], [5.336, 1.613, 12.85], [9.868, 3.84, 10.833], [7.103, 10.542, 2.152], [3.871, 12.627, 8.554], [2.17, 13.162, 11.923], [0.435, 4.548, 14.259], [7.914, 4.269, 13.725], [11.015, 10.649, 1.59], [12.246, 3.596, 2.869], [2.552, 0.932, 0.985], [6.294, 7.312, 13.465], [11.61, 12.551, 12.684], [8.99, 9.873, 13.107], [11.505, 5.9, 13.247], [11.968, 0.155, 1.288], [3.404, 6.902, 1.178], [2.974, 5.876, 8.072], [0.581, 10.218, 7.423], [8.127, 8.896, 7.316], [1.537, 3.739, 3.102], [7.971, 2.935, 7.547]]}}, "run_times": ["melt and quench on a learned NEP in LAMMPS, and an anneal on PET-MAD-S 1.6, 6 runs (100 atoms): 884 to 912 s each on 4 vCPUs (AMD EPYC).", "r²SCAN+rVV10 relaxation in VASP, 6 runs (100 atoms): 1,022 to 2,267 s each on 16 vCPUs (AMD EPYC).", "r²SCAN response to a field in VASP, 4 runs (100 atoms): 1,176 to 3,680 s each on 16 vCPUs (AMD EPYC, Intel Xeon).", "r²SCAN+rVV10 force constants in VASP, 4 runs (100 atoms): 623 to 1,329 s each on 16 vCPUs (AMD EPYC).", "r²SCAN+rVV10 elastic constants in VASP, 6 runs (100 atoms): 694 to 1,442 s each on 16 vCPUs (AMD EPYC, Intel Xeon).", "HSE06 levels in VASP, 4 runs (100 atoms): 158 to 486 s each on 16 vCPUs (AMD EPYC, Intel Xeon).", "r²SCAN optical spectrum in VASP, 4 runs (100 atoms): 466 to 1,043 s each on 16 vCPUs (AMD EPYC, Intel Xeon)."]}